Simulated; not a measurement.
{"formula": "MnSb2O6Se", "space_group": "C2/c", "property": "phonon spectrum", "method": {"name": "harmonic phonons by finite displacements in r²SCAN+U", "program": "Our DFT code for the forces and phonopy 4.13 for the interpolation, with our own scripts for the force constants and sums", "known_error": "In our tests of r²SCAN, 11 of 136 crystals with a measured structure had an imaginary mode, and in 7 crystals whose lowest mode was at 20i to 73i cm⁻¹, VASP's lay within 9 cm⁻¹ of it."}, "notes": ["The force constants are from frozen waves at 6 distinct wavevectors, on a superlattice that is at least 11 Å across.", "The LO–TO splitting is from Born charges and ε∞ found by perturbation theory in our DFT code with PBEsol+U, on the crystal as relaxed in PBEsol+U, with a U of 3.9 eV on Mn, so the longitudinal modes and the highest frequency are less sure than the rest.", "The optical frequencies at Γ are without the shift of the longitudinal modes.", "The zone's boundary is listed only where a wave doubles the cell.", "The dispersion's lines are in the reciprocal axes of the conventional cell, and run from Γ up to the wave that doubles the primitive cell. A point with * is interpolated, which is least sure for the lowest branches, and can make a real mode imaginary. At ζ = 0 the longitudinal modes have their shift for that direction. A mode with * that lies below the lowest calculated one may be the interpolation's own error.", "A negative frequency is an imaginary one.", "Wavevectors q are in the reciprocal axes of the conventional cell.", "The values leave out spin–orbit coupling.", "The remaining notes are on the crystal's structure and ground state.", "In our tests on oxides, the gap in r²SCAN with a U missed measured ones by 0.5 eV on average, and was about as often too wide as too narrow.", "r²SCAN+U can choose the wrong magnetic order, or give one to a crystal that really has none."], "caution": "Some of these results are doubtful; see the notes after them.", "structure": {"cell": {"a": 9.287, "b": 5.969, "c": 11.219, "beta": 103.62}, "sites": [["Mn", "4c", 0.25, 0.25, 0], ["Sb", "8f", 0.1182, 0.2223, 0.5728], ["O", "8f", 0.0607, 0.1494, 0.0775], ["O", "8f", 0.1423, 0.021, 0.8093], ["O", "8f", 0.194, 0.428, 0.4457], ["Se", "4e", 0, 0.1517, 0.25]], "relaxed_in": "r²SCAN+U (U = 1.7 eV on Mn)", "starting_structure": "a calculated one from the Open Quantum Materials Database"}, "values": {"has_imaginary_modes": true, "most_imaginary_frequency_cm-1": -134, "most_imaginary_at": "Γ", "highest_frequency_cm-1": 796, "optical_frequencies_at_gamma_cm-1": [-134, -76, -62, 47, 52, 67, 80, 90, 104, 110, 116, 120, 125, 143, 158, 162, 165, 167, 191, 195, 206, 212, 222, 235, 243, 243, 253, 267, 274, 298, 316, 323, 331, 344, 344, 363, 363, 382, 391, 401, 422, 429, 471, 474, 482, 483, 488, 498, 507, 564, 590, 590, 591, 729, 746, 783, 786], "highest_longitudinal_frequency_at_gamma_cm-1": 795, "frequencies_at_zone_boundary_cm-1": {"q = (1/2, 1/2, 0)": [-128, -63, -62, -58, 49, 64, 69, 72, 93, 95, 100, 104, 110, 115, 122, 131, 132, 147, 161, 164, 171, 189, 194, 196, 200, 223, 224, 240, 243, 257, 259, 291, 312, 324, 329, 343, 343, 366, 375, 376, 383, 402, 404, 418, 435, 463, 476, 485, 491, 498, 516, 527, 558, 597, 598, 611, 736, 739, 787, 795], "q = (1, 0, 0)": [-122, -106, -70, -36, 67, 70, 71, 76, 84, 93, 97, 110, 114, 117, 119, 126, 141, 146, 149, 163, 177, 199, 199, 200, 212, 213, 228, 230, 263, 265, 266, 295, 312, 328, 339, 341, 347, 376, 377, 378, 396, 398, 411, 431, 461, 463, 468, 480, 490, 490, 494, 502, 585, 590, 604, 607, 740, 752, 790, 791], "q = (1, 0, 1/2)": [-108, -108, -54, -54, 66, 66, 74, 74, 88, 88, 95, 95, 115, 115, 132, 132, 143, 143, 165, 165, 175, 175, 202, 202, 206, 206, 243, 243, 257, 257, 280, 280, 325, 325, 342, 342, 353, 353, 375, 375, 395, 395, 425, 425, 464, 464, 475, 475, 489, 489, 497, 497, 587, 587, 606, 606, 746, 746, 790, 790], "q = (1/2, 1/2, 1/2)": [-104, -97, -66, -42, 43, 64, 68, 82, 91, 91, 105, 108, 111, 113, 117, 133, 133, 147, 162, 165, 169, 188, 190, 192, 211, 223, 238, 240, 247, 253, 259, 296, 300, 321, 340, 348, 358, 367, 367, 370, 377, 398, 401, 417, 428, 476, 477, 479, 492, 498, 513, 529, 558, 598, 599, 610, 737, 738, 788, 794], "q = (0, 0, 1/2)": [-76, -76, 22, 22, 36, 36, 44, 44, 62, 62, 110, 110, 117, 117, 124, 124, 157, 157, 167, 167, 184, 184, 198, 198, 232, 232, 241, 241, 253, 253, 300, 300, 311, 311, 329, 329, 357, 357, 372, 372, 388, 388, 417, 417, 472, 472, 479, 479, 484, 484, 505, 505, 590, 590, 591, 591, 745, 745, 784, 784]}, "dispersion_cm-1": {"(ζ, 0, 0)": {"ζ = 0": [-129, -72, -62, 0, 0, 0, 47, 52, 70, 80, 91, 104, 116, 120, 125, 143, 145, 160, 165, 167, 173, 191, 195, 207, 212, 222, 235, 243, 245, 267, 270, 274, 298, 316, 331, 344, 344, 344, 363, 363, 391, 400, 401, 422, 471, 473, 474, 482, 483, 488, 507, 510, 576, 590, 590, 591, 746, 772, 783, 786], "ζ = 5/12*": [-132, -76, -68, -18, 33, 46, 56, 68, 78, 83, 91, 103, 115, 120, 125, 134, 149, 154, 164, 169, 173, 188, 191, 201, 213, 222, 229, 239, 257, 265, 265, 294, 297, 304, 334, 344, 352, 353, 367, 378, 392, 400, 404, 431, 458, 464, 469, 483, 485, 486, 508, 509, 584, 585, 596, 603, 741, 762, 788, 789], "ζ = 1/2*": [-131, -82, -67, -22, 41, 51, 62, 72, 81, 82, 93, 101, 116, 118, 126, 130, 147, 157, 164, 166, 173, 187, 192, 202, 211, 223, 227, 238, 260, 264, 265, 294, 300, 307, 335, 345, 354, 355, 369, 381, 391, 401, 406, 435, 452, 463, 468, 483, 484, 487, 507, 507, 585, 586, 597, 605, 740, 760, 789, 789], "ζ = 1": [-122, -106, -70, -36, 67, 70, 71, 76, 84, 93, 97, 110, 114, 117, 119, 126, 141, 146, 149, 163, 177, 199, 199, 200, 212, 213, 228, 230, 263, 265, 266, 295, 312, 328, 339, 341, 347, 376, 377, 378, 396, 398, 411, 431, 461, 463, 468, 480, 490, 490, 494, 502, 585, 590, 604, 607, 740, 752, 790, 791]}, "(0, ζ, 0)": {"ζ = 0": [-134, -76, -55, 0, 0, 0, 47, 53, 67, 85, 91, 104, 110, 116, 125, 143, 149, 158, 162, 165, 168, 191, 195, 206, 214, 222, 235, 243, 243, 253, 267, 298, 312, 316, 323, 331, 344, 344, 363, 382, 391, 401, 406, 422, 429, 471, 478, 482, 483, 488, 498, 551, 564, 590, 590, 597, 729, 746, 783, 795], "ζ = 1/3*": [-135, -68, -59, -50, 18, 56, 65, 70, 83, 86, 95, 100, 112, 113, 123, 137, 143, 149, 151, 161, 177, 191, 203, 204, 214, 215, 222, 228, 249, 257, 285, 299, 310, 312, 329, 339, 344, 347, 364, 386, 387, 402, 413, 419, 426, 456, 468, 487, 490, 491, 516, 536, 570, 586, 597, 605, 730, 740, 785, 796], "ζ = 1/2*": [-133, -77, -64, -52, 36, 71, 76, 80, 89, 94, 98, 98, 111, 121, 129, 138, 141, 142, 144, 167, 167, 175, 202, 209, 215, 219, 223, 228, 246, 252, 277, 299, 310, 310, 338, 349, 353, 361, 370, 383, 388, 397, 405, 428, 430, 444, 467, 487, 489, 492, 520, 529, 575, 583, 602, 609, 734, 738, 786, 796], "ζ = 1": [-122, -106, -70, -36, 67, 70, 71, 76, 84, 93, 97, 110, 114, 117, 119, 126, 141, 146, 149, 163, 177, 199, 199, 200, 212, 213, 228, 230, 263, 265, 266, 295, 312, 328, 339, 341, 347, 376, 377, 378, 396, 398, 411, 431, 461, 463, 468, 480, 490, 490, 494, 502, 585, 590, 604, 607, 740, 752, 790, 791]}, "(0, 0, ζ)": {"ζ = 0": [-88, -62, 0, 0, 0, 34, 47, 52, 80, 90, 91, 104, 116, 119, 120, 125, 143, 162, 165, 167, 178, 191, 195, 212, 222, 235, 243, 243, 246, 267, 274, 298, 314, 316, 331, 344, 344, 363, 363, 372, 391, 400, 401, 422, 466, 471, 474, 482, 483, 488, 502, 507, 589, 590, 590, 591, 742, 746, 783, 786], "ζ = 1/4*": [-85, -67, 11, 14, 26, 35, 46, 47, 69, 73, 106, 107, 117, 118, 122, 125, 148, 161, 166, 171, 174, 193, 193, 206, 227, 238, 238, 243, 249, 259, 285, 301, 314, 316, 325, 337, 351, 361, 365, 374, 390, 392, 410, 421, 468, 473, 475, 482, 483, 486, 503, 507, 590, 590, 590, 592, 743, 746, 783, 785], "ζ = 1/2": [-76, -76, 22, 22, 36, 36, 44, 44, 62, 62, 110, 110, 117, 117, 124, 124, 157, 157, 167, 167, 184, 184, 198, 198, 232, 232, 241, 241, 253, 253, 300, 300, 311, 311, 329, 329, 357, 357, 372, 372, 388, 388, 417, 417, 472, 472, 479, 479, 484, 484, 505, 505, 590, 590, 591, 591, 745, 745, 784, 784]}}, "density_of_states": {"bin_width_cm-1": 40, "percent_of_modes": [1, 6, 10, 8, 8, 7, 6, 4, 7, 7, 5, 4, 7, 1, 4, 2, 0, 0, 3, 3], "percent_imaginary": 6.3}, "mean_frequency_cm-1": null, "zero_point_energy_meV_per_atom": null, "vibrational_entropy_J_per_K_mol_atoms": null, "isochoric_heat_capacity_J_per_K_mol_atoms": null}, "ground_state": {"method": "r²SCAN+U", "program": "our DFT code", "energy_above_hull_meV_per_atom": 284, "magnetic_order": "antiferromagnetic"}, "notes_on_the_results": {"notes": ["There are imaginary modes at 6 of the 6 wavevectors that were calculated. The lowest calculated mode is 134i cm⁻¹ at Γ. It has 46% of its kinetic energy on O, 40% on Se and 12% on Sb. O moves furthest. So the crystal would distort at 0 K, unless zero-point motion prevents it. Heat can make such a structure stable, which harmonic phonons can't show.", "The sums over the modes don't count as values, since they need every mode to be real. With every imaginary mode, which is 6.3% of all, taken as a real one of the same size, the sums over the zone give a mean frequency of 307 cm⁻¹, a zero-point energy of 57.1 meV per atom, and at 298 K an entropy of 24.6 and a heat capacity of 20.1 J/(K·mol of atoms). The lowest gap in the spectrum runs from 551 to 558 cm⁻¹.", "The forces are those of its calculated antiferromagnetic order at 0 K."]}, "run_times": {"this_property": ["Our DFT code, r²SCAN+U single point, 145 runs (spin-polarised): from 27 s (40 atoms, 60 k-points) to 5.5 min (80 atoms, 30 k-points) on 16 vCPUs, summing to 4.4 h.", "Our DFT code, PBEsol+U single point, 2 runs (40 atoms, spin-polarised): 14 s (18 k-points) and 28 s (72 k-points) on 16 vCPUs.", "Our DFT code, PBEsol+U relaxation (40 atoms, 18 k-points, spin-polarised, 10 steps): 20 s on 16 vCPUs (AMD EPYC).", "Our DFT code, PBEsol+U single point with band energies, 3 runs (40 atoms, 72 k-points, spin-polarised): from 27 s (bands at 11 k-points) to 64 s (bands at 21 k-points) on 16 vCPUs (Intel Xeon), summing to 2.4 min.", "Our DFT code, PBEsol+U DFPT permittivity and Born charges with their ground state (40 atoms, 32 k-points, further k-points of its own for the field's response, spin-polarised): 3.6 min on 16 vCPUs (Intel Xeon).", "phonopy, phonon spectrum and thermal properties from given force constants (20 atoms): 7 s on 4 vCPUs (AMD EPYC).", "phonopy, phonon density of states from given force constants (20 atoms): 4 s on 4 vCPUs (AMD EPYC).", "phonopy, phonon dispersion from given force constants (20 atoms): 2 s on 4 vCPUs (AMD EPYC).", "Together these used 72 vCPU-hours."]}}